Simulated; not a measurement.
{"formula": "Sr2MnPt4Sb3", "space_group": "P-4m2", "property": "plasma frequency and Fermi velocity", "method": {"name": "r²SCAN", "program": "The DFT code and BoltzTraP2 26.3.1", "known_error": "In our tests on 28 metals, its plasma frequencies missed the measured ones by 13% in the median and were mostly too high, most of all in the magnets Fe and FeSn, at 1.7 and 2.6 times the measured."}, "notes": ["BoltzTraP2 interpolated the bands from 2025 irreducible k-points. The sums over the Fermi surface are at 300 K, without spin–orbit coupling. The plasma frequency is Drude's, unscreened. All electrons are taken to have one mean free path λ, which isn't calculated. Correlations that make electrons heavier are left out.", "These are the figures of the magnetic order that is given, and can change much with that order.", "The remaining notes are on the crystal's structure and ground state.", "r²SCAN can give a metal moments that are too large, or that the real one lacks, and can choose the wrong order."], "values": {"plasma_frequency_eV": 3.0, "rms_fermi_velocity_1e5_m_per_s": 4.32, "resistivity_times_mean_free_path_1e-16_ohm_m2": 25.6, "lowest_plasma_frequency_eV": 2.53, "highest_plasma_frequency_eV": 3.2, "resistivity_times_mean_free_path_along_best_axis_1e-16_ohm_m2": 22.4, "resistivity_times_mean_free_path_along_worst_axis_1e-16_ohm_m2": 35.7}, "structure": {"cell": {"a": 4.604, "c": 10.613}, "sites": [["Sr", "2g", 0, 0.5, 0.2549], ["Mn", "1a", 0, 0, 0], ["Pt", "1c", 0.5, 0.5, 0.5], ["Pt", "1d", 0, 0, 0.5], ["Pt", "2g", 0, 0.5, 0.8778], ["Sb", "1b", 0.5, 0.5, 0], ["Sb", "2g", 0, 0.5, 0.6299]], "relaxed_in": "r²SCAN", "starting_structure": "a calculated one from the Alexandria database"}, "ground_state": {"method": "r²SCAN", "program": "dft", "energy_above_hull_meV_per_atom": 44, "magnetic_order": "antiferromagnetic"}, "notes_on_the_results": {"notes": ["The plasma frequency is 3.20 eV in the ab plane and 2.53 along c, with a root mean square of 3.00. On their own k-mesh, these sums have 0.41 states per eV and atom at the Fermi level.", "The resistivity times λ is 22.4 × 10⁻¹⁶ Ω m² in the ab plane and 35.7 along c, with a harmonic mean of 25.6."]}, "run_times": {"this_property": ["r²SCAN single point with band energies, 18 runs (20 atoms, 192 k-points, spin-polarised): from 38 s (bands at 24 k-points) to 5.6 min (bands at 320 k-points) on 16 vCPUs (AMD EPYC), summing to 67 min.", "BoltzTraP2, band interpolation and Boltzmann transport, 6 runs (20 atoms): from 5 s (18 bands, 60 irreducible k-points) to 38 s (18 bands, 2,025 irreducible k-points) on 4 vCPUs (Intel Xeon), summing to 75 s.", "Together these used 18 vCPU-hours."]}}